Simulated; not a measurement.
{"formula": "RbCoNpSe3", "space_group": "P2_1/m", "property": "orbital make-up of the electronic states", "method": {"name": "r²SCAN+rVV10, with Löwdin's projections of the states", "program": "our DFT code", "known_error": "In our tests on 61 crystals, our DFT code and VASP agreed within 0.05 eV on a centre and 1 point on a share nine times in ten, but another choice of orbitals often changes a share by 10 to 60% of itself, and typically moves a centre by 0.1 eV, or by 0.3 for an early metal's d and 0.7 for a metal's p."}, "notes": ["Our DFT code projects the states on free atoms' orbitals, made orthogonal by Löwdin's method, and our own script averages over energy, so counts and shares are approximate.", "The remaining notes are on the crystal's structure and ground state.", "A partly filled 5f shell has several states in r²SCAN, and a calculation can end in one that is up to 0.1 eV per atom above the lowest, with another gap and another ranking of the magnetic orders.", "The ground state's moments on neptunium are the spins alone, without the orbital moments that spin–orbit coupling brings. The real moments on neptunium, and their order, may be quite different, or they may vanish.", "r²SCAN puts the filled 5f levels of neptunium too high and the empty ones too low, which can close a gap, and then makes its magnetic order unreliable.", "Without a U, r²SCAN+rVV10 can turn an insulating sulfide or selenide with moments into a metal, as r²SCAN did GaV₄S₈ in our tests, though most such metals had no gap in HSE06 either.", "r²SCAN+rVV10 can give a metal moments that are too large, or that the real one lacks, and can choose the wrong order.", "r²SCAN puts the magnetic metals Cr, Fe and Co too low in energy beside many of their compounds, so this crystal's energy above the hull may be too high."], "caution": "The crystal's structure or ground state is in some doubt; see the notes after the results.", "structure": {"cell": {"a": 9.317, "b": 4.127, "c": 9.597, "beta": 109.35}, "sites": [["Rb", "2e", 0.2041, 0.25, 0.2352], ["Co", "2e", 0.0834, 0.25, 0.582], ["Np", "2e", 0.6805, 0.25, 0.1584], ["Se", "2e", 0.1129, 0.25, 0.8495], ["Se", "2e", 0.5349, 0.25, 0.8399], ["Se", "2e", 0.8032, 0.25, 0.4745]], "relaxed_in": "r²SCAN+rVV10", "starting_structure": "a calculated one from the Alexandria database"}, "values": {"filled_shells": null, "shares_at_the_fermi_level_percent": null}, "ground_state": {"method": "r²SCAN+rVV10", "program": "our DFT code", "energy_above_hull_meV_per_atom": 31, "magnetic_order": "ferrimagnetic", "kind_of_order_is_decided_in_this_method": false}, "notes_on_the_results": {"notes": ["A run for this analysis departs from the ground state's: a moment differs by 0.15 μB. So one of the two isn't converged, or they are in different states. For that reason its figures, which follow, don't count as the crystal's values. Filled states per atom, of the shells that this analysis covers, with their centre, and in brackets their mean energies around the 10% and the 90% mark: Rb 4p, 6.0 electrons at −11.37 eV (−11.60 to −11.25); Co 3d, 7.6 electrons at −2.54 eV (−4.47 to −0.69); Np 6d, 2.2 electrons at −4.25 eV (−12.83 to −1.72); Np 5f, 4.1 electrons at −0.87 eV (−2.25 to −0.36); Se 4p, 4.7 electrons at −2.91 eV (−4.59 to −1.39). Energies are from the Fermi level, and states are counted down to −12 eV, or −17 for Rb 4p, Np 6d and Se 4p. A shell may have gaps between its marks, and a little weight in a distant band can pull either one far out. The d shell of Np is wide enough to take in part of its neighbours' states, so its count can be too high. In reality the 5f states of Np are much changed by spin–orbit coupling and by correlation, which are left out, so their figures are only a rough guide.", "A run for this analysis departs from the ground state's: a moment differs by 0.15 μB. So one of the two isn't converged, or they are in different states. For that reason its figures, which follow, don't count as the crystal's values. States at the Fermi level, per eV and per atom of each element: Co 3d 0.281, Np 6d 0.050, Np 5f 0.473 and Se 4p 0.049. So the states there are 29% Co 3d, 5% Np 6d, 48% Np 5f, 15% Se 4p and 3% in other orbitals. The d shell of Np is wide enough to take in part of its neighbours' states, so its share can be too high. All the states, of both spins, per eV and atom: 0.163 at the Fermi level. Below it they average 0.295 over 0.3 eV and 0.834 over 1.5 eV, and above it 0.273 and 0.542. Within 1.5 eV of the Fermi level, and averaged over about 0.1 eV, that density is highest (1.23) at −0.50 eV. It is lowest (0.10) at +0.60 eV. The empty d shell of Rb isn't projected on, though those of Ca, Sr and Ba are. So the other atoms' figures take in part of that weight, and can read up to about a fifth higher than they would beside one of those three. In reality the 5f states of Np are much changed by spin–orbit coupling and by correlation, which are left out, so their figures are only a rough guide.", "The remaining notes are on the crystal's structure and ground state.", "In its magnetic order, a distortion shifts atoms by up to 0.09 Å, which is averaged out in the structure that is given.", "Spin–orbit coupling takes the ground state's density of states at the Fermi level from 0.16 to 0.07 per eV per atom."]}, "run_times": {"this_property": ["Our DFT code, r²SCAN+rVV10 single point with density of states, with its SCF unconverged, 2 runs (24 atoms, 448-point k-mesh for the density of states, spin-polarised): 13 min (108 k-points) and 83 min (234 k-points) on 16 vCPUs (Intel Xeon).", "Our DFT code, r²SCAN+rVV10 single point with density of states, 2 runs (24 atoms, 448-point k-mesh for the density of states, spin-polarised): 31 min (108 k-points) and 40 min (234 k-points) on 32 vCPUs.", "Together these used 64 vCPU-hours."]}}